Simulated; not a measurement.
{"formula": "Ga2SiO4F2", "space_group": "Pnma", "property": "refractive index and optical absorption", "method": {"name": "r²SCAN by independent particles, moved to HSE06's gap, without excitons, local fields, phonons or spin–orbit coupling", "program": "dft", "known_error": "In our tests on 54 crystals with direct gaps over 1.2 eV, it missed the refractive index measured below the gap by 3% on average, while Abbe numbers were about a quarter too high, and absorption near the edge was often only half the measured."}, "notes": ["The onsets share the error of HSE06's gap. In our tests on 19 crystals other than halides to which it gave over 6 eV, HSE06 missed the measured gap, mostly an edge of absorption, by 0.65 eV on average, and was usually too narrow.", "The remaining notes are on the crystal's structure and ground state.", "The gap in r²SCAN is typically 20 to 30% too narrow, by our tests."], "structure": {"cell": {"a": 9.043, "b": 8.64, "c": 4.748}, "sites": [["Ga", "8d", 0.1287, 0.0843, 0.0992], ["Si", "4c", 0.4388, 0.25, 0.8965], ["O", "4c", 0.0269, 0.25, 0.3008], ["O", "4c", 0.2593, 0.25, 0.9556], ["O", "8d", 0.0111, 0.5954, 0.2172], ["F", "8d", 0.2483, 0.5648, 0.918]], "relaxed_in": "r²SCAN", "starting_structure": "a guess, made by putting other elements into another crystal's structure, and relaxing or resizing it with learned potentials"}, "values": {"refractive_index_at_long_wavelengths": 1.66, "electronic_permittivity": 2.76, "refractive_index_at_589_nm": 1.67, "refractive_index_at_589_nm_by_polarisation": {"along a": 1.67, "along b": 1.69, "along c": 1.66}, "birefringence_at_long_wavelengths": 0.029, "birefringence_at_589_nm": 0.03, "abbe_number": 78, "onset_of_direct_absorption_at_1_per_μm_eV": 7.06, "onset_above_band_gap_eV": 0.93, "onset_of_direct_absorption_at_10_per_μm_eV": 7.7, "direct_absorption_at_589_nm_per_μm": 0, "efficiency_of_an_ideal_solar_cell_0.5_μm_thick_by_direct_absorption_percent": 0.0}, "ground_state": {"method": "r²SCAN", "program": "dft", "energy_above_hull_meV_per_atom": 0, "magnetic_order": "none"}, "notes_on_the_results": {"notes": ["Every transition is moved up by 1.24 eV, which makes the least direct gap 6.13 eV, as in HSE06. That is also its band gap.", "The transition across r²SCAN's least direct gap, at Γ, is weak: its Kane energy 2|p|²/m is 0.09 eV, as a mean over polarisations (0.00 along a, 0.00 along b and 0.27 along c). The first transition at that point whose mean Kane energy is 1 eV or more lies 0.92 eV higher.", "Direct absorption that is under 1 per μm, but can still matter in a thick piece, begins at the least direct gap of 6.13 eV.", "Some polarisation reaches 1 per μm at 7.04 eV, and at 7.23 eV all of them do, a spread of 0.20 eV. By axis, it is first reached at 7.16 eV along a, 7.23 eV along b and 7.04 eV along c.", "Up to 13 eV, the mean ε₂, smoothed by 0.1 eV, has a peak of 3.6 at 12.4 eV."]}, "run_times": {"this_property": ["HSE06 single point with band energies (36 atoms, 16 k-points, bands at 4 k-points): 30 s on 16 vCPUs (AMD EPYC).", "r²SCAN single point with independent-particle optics (36 atoms, 54 k-points, 225 bands, k·p interpolation between the k-points): 2.2 min on 4 vCPUs (AMD EPYC).", "r²SCAN single point with independent-particle optics (36 atoms, 54 k-points, 1 k-point for the optics, 60 empty bands): 44 s on 4 vCPUs (AMD EPYC).", "Together these used 20 vCPU-minutes."]}}